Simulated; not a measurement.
{"formula": "La4PdCu3", "space_group": "Pmm2", "property": "plasma frequency and Fermi velocity", "method": {"name": "r²SCAN", "program": "The DFT code and BoltzTraP2 26.3.1", "known_error": "In our tests on 28 metals, its plasma frequencies missed the measured ones by 13% in the median and were mostly too high, most of all in the magnets Fe and FeSn, at 1.7 and 2.6 times the measured."}, "notes": ["BoltzTraP2 interpolated the bands from 456 irreducible k-points. The sums over the Fermi surface are at 300 K, without spin–orbit coupling. The plasma frequency is Drude's, unscreened. All electrons are taken to have one mean free path λ, which isn't calculated. Correlations that make electrons heavier are left out.", "These are the figures of the magnetic order that is given, and can change much with that order."], "caution": "The crystal's structure or ground state is in some doubt; see the notes after the results.", "values": {"plasma_frequency_eV": 3.12, "rms_fermi_velocity_1e5_m_per_s": 3.39, "resistivity_times_mean_free_path_1e-16_ohm_m2": 18.8, "lowest_plasma_frequency_eV": 2.51, "highest_plasma_frequency_eV": 3.6, "resistivity_times_mean_free_path_along_best_axis_1e-16_ohm_m2": 13.9, "resistivity_times_mean_free_path_along_worst_axis_1e-16_ohm_m2": 27.8, "spin_polarisation_of_current_percent": -13}, "structure": {"cell": {"a": 3.984, "b": 4.619, "c": 10.99}, "sites": [["La", "1a", 0, 0, 0], ["La", "1b", 0, 0.5, 0.2762], ["La", "1c", 0.5, 0, 0.5], ["La", "1d", 0.5, 0.5, 0.7748], ["Pd", "1a", 0, 0, 0.7116], ["Cu", "1b", 0, 0.5, 0.5676], ["Cu", "1c", 0.5, 0, 0.2], ["Cu", "1d", 0.5, 0.5, 0.072]], "relaxed_in": "r²SCAN", "starting_structure": "a calculated one from the Alexandria database"}, "ground_state": {"method": "r²SCAN", "program": "dft", "energy_above_hull_meV_per_atom": 16, "magnetic_order": "ferromagnetic", "kind_of_order_is_decided_in_this_method": false}, "notes_on_the_results": {"notes": ["The plasma frequency is 3.60 eV along b, 3.15 along a and 2.51 along c, with a root mean square of 3.12.", "The resistivity times λ is 13.9 × 10⁻¹⁶ Ω m² along b, 19.1 along a and 27.8 along c, with a harmonic mean of 18.8.", "The mean plasma frequency is 2.06 eV for the majority spin and 2.34 eV for the minority spin, which add in squares. In these sums the two spins have 0.42 and 0.40 states per eV and atom, with root-mean-square velocities of 3.15 and 3.63 × 10⁵ m/s. With one relaxation time, the current's spin polarisation is 13%, in favour of the minority spin.", "The remaining notes are on the crystal's structure and ground state.", "The magnetic order is undecided, since a rougher run with opposed spins, which are slight within the atomic spheres, ended near or below parallel spins and wasn't followed up. DFT often gives a metal weak moments that the real one lacks, so this one's may not be real."]}, "run_times": {"this_property": ["r²SCAN single point with band energies, 5 runs (8 atoms, 432 k-points, spin-polarised): from 55 s (bands at 72 k-points) to 1.9 min (bands at 320 k-points) on 16 vCPUs (AMD EPYC), summing to 7.2 min.", "BoltzTraP2, band interpolation and Boltzmann transport, 3 runs (8 atoms): from 4 s (15 bands, 72 irreducible k-points) to 7 s (16 bands, 456 irreducible k-points) on 4 vCPUs (AMD EPYC), summing to 15 s.", "Together these used 1.9 vCPU-hours."]}}